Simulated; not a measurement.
{"formula": "BaGe4O9", "space_group": "P321", "property": "point defect", "of": {"defect": "As on Ge's site", "site": ["Ge", "6g", 0.1498, 0.6625, 0.5916]}, "method": {"name": "r²SCAN supercell at one k-point, searched from several starting structures in PBEsol, relaxed in VASP, given its energies by single points in our DFT code, corrected for its size, and set against HSE06's band edges, with VASP's changes of energy in a larger supercell of 168 atoms", "program": "VASP 6.6.1 for the supercells' structures, with our DFT code for their energies, our DFT code for the band edges and the permittivity, and pydefect 0.10.1 for the correction", "known_error": "Twenty donors' levels were 0.15 eV from measured ones on average, but the seven deeper than 0.1 eV were 0.4 off and the worst 1.4; formation energies were 0.5 eV off for Schottky and Frenkel pairs, nearly all in halides, and a like calculation of neutral oxygen vacancies was 0.8 eV off; those tests had no larger supercell. All those tests but the oxygen vacancies' had VASP's energies for the supercells, and not our DFT code's. The cells weren't relaxed again in our DFT code, which would usually change the energies only slightly. A capture's relaxation and emission peak are more sensitive to that."}, "notes": ["Only the nearest neighbours are listed, so longer bonds may be left out. An element's sites are numbered in the order in which the structure lists them. HSE06 often makes so wide a gap too narrow, by a few tenths of an eV or, in the widest, by over 2 eV, so levels may lie further from one edge or both than is given, and one just inside the true gap may be missed. The edges' error also passes into the formation energies of charged states, and of those with a shallow or localised carrier.", "The remaining notes are on the crystal's structure and ground state.", "The gap in r²SCAN is typically 20 to 30% too narrow, by our tests."], "caution": "Some of these results are doubtful; see the notes after them.", "structure": {"cell": {"a": 11.649, "c": 4.755}, "sites": [["Ba", "3e", 0.332, 0, 0], ["Ge", "1a", 0, 0, 0], ["Ge", "2d", "1/3", "2/3", 0.1011], ["Ge", "3f", 0.821, 0, 0.5], ["Ge", "6g", 0.1498, 0.6625, 0.5916], ["O", "3f", 0.5179, 0, 0.5], ["O", "6g", 0.0636, 0.1518, 0.2352], ["O", "6g", 0.1115, 0.7868, 0.6916], ["O", "6g", 0.182, 0.5885, 0.8752], ["O", "6g", 0.2502, 0.5137, 0.3256]], "relaxed_in": "r²SCAN", "starting_structure": "a calculated one from the Materials Project"}, "values": {"host_band_gap_eV": 5.2, "stable_charges": [1, -1], "transition_levels": [{"charges": "+1/-1", "above_valence_band_eV": 3.79, "below_conduction_band_eV": 1.41}], "formation_energy_with_fermi_level_at_valence_band_top_eV": {"+1": -2.62, "0": 1.64, "-1": 4.96}, "formation_energy_with_fermi_level_in_mid_gap_eV": -0.02, "growth_for_these_energies": {"favours_the_defect": "most", "chemical_potentials_from_elements_at_0_K_eV": {"As": -0.27, "Ge": -1.59}, "in_equilibrium_with": ["solid GeO₂ from the Materials Project", "solid As₂O₃ from the Materials Project", "solid Ba₃(AsO₄)₂ from the Materials Project"]}, "capture_of_a_carrier": {"charge_before": -1, "captures": "hole", "zero_phonon_line_eV": 3.33, "relaxation_energy_eV": 1.58, "mean_phonon_energy_meV": 53, "huang_rhys_factor": 29.9, "classical_barrier_to_nonradiative_capture_eV": 0.49, "emission_peak_if_radiative_eV": 1.75, "emission_width_at_300_K_eV": 0.77}}, "ground_state": {"method": "r²SCAN", "program": "our DFT code", "energy_above_hull_meV_per_atom": 0, "magnetic_order": "none"}, "notes_on_the_results": {"notes": ["The perfect crystal gains by a distortion that a defect or a carrier set off in another calculation, so it is probably unstable at 0 K, and these numbers are for the undistorted form.", "Charges from +1 to −1 were calculated, in a supercell of 84 atoms whose images lie 9.5 Å apart. There, at one mean-value k-point, away from Γ, VASP relaxed 39 defect structures with PBEsol, and then, with r²SCAN, the best at each charge that the defect held. A relaxation stops, often at its first step in the second functional, once it is predicted to gain under 4 meV more in the first or 8 meV in the second, and that gain is counted. One that runs out of steps may have up to 50 meV left. The size correction (after Kumagai and Oba) uses a static permittivity of 9.8 to 12.0 by axis. Each of three sites of Ge had its own search through the charges. The numbers here are for the site Ge4, on which the defect costs least in r²SCAN, to within 0.05 eV, at a charge of −1. Of the four sites that Ge has, only three were calculated.", "Aligned by the mean electrostatic potential, HSE06's valence-band top lies 0.82 eV below r²SCAN's, and its conduction-band bottom 0.34 eV above r²SCAN's, whose gap is 4.04 eV with the supercell's settings. Unless it is said below, a deep level stays put while those edges move, so its depth changes by that edge's shift.", "The formation energies and levels are from single points in our DFT code with r²SCAN, at the same k-point, on the structures that VASP relaxed: the perfect cell's and the defect's at charges of +1, 0 and −1. The elements' energies are our DFT code's too, as the chemical potentials are. The structures, the spins, the orbitals that decide which states count, the changes in the larger supercell and the relaxation that follows a capture are VASP's. So are r²SCAN's own gap and band edges above, and the energy by which the perfect crystal traps a carrier, which therefore compares only roughly with the energies here. Any other structure's energy is VASP's, plus the two codes' difference at the nearest of those charges.", "With r²SCAN, VASP also relaxed the states that are stable or nearly so in a larger supercell, of 168 atoms whose images lie 12.6 Å apart, and corrected them likewise. That changed their energies by +0.03 eV at +1, −0.03 eV at 0 and −0.06 eV at −1. The results include those changes, while the structures, the relaxation that follows a capture and any other state's energy are the first cell's. Counting from the valence-band top, the first cell alone gave (+1/−1) at 3.84 eV.", "The level (+1/−1) takes more than one electron at once (negative U), and there the charge 0 lies 0.47 eV higher.", "At a charge of +1, it has 4 O at 1.71 Å, where Ge had 4 O at 1.74 to 1.78 Å. At a charge of −1, it has 4 O at 1.78 to 2.04 Å, where Ge had 4 O at 1.74 to 1.78 Å, and lies 0.3 Å off the site, and one O atom has moved 1.0 Å off its site.", "At a charge of −1 the defect can capture a hole from the valence-band top, which frees 3.33 eV. The atoms then move, by 4.3 amu^½ Å in mass-weighted distance, and give 1.58 eV to phonons, so the emission peaks at 1.75 eV. Of that relaxation, 0.38 eV is the correction for the cell's size, mostly for the ions' polarisation beyond it. The motion and its forces are only those within the cell. By the forces that set off that motion, the phonons' mean energy is 53 meV, and so the Huang–Rhys factor is 30. That makes the band 0.68 eV wide at half its height in the cold, and 0.77 eV at 300 K. The two states' parabolas cross 0.49 eV up, which is the classical barrier to capture without light. Any error in HSE06's gap passes into these energies. This capture is at the level (0/−1), 3.33 eV above the valence-band top and 1.87 eV below the conduction-band bottom. That isn't among the levels above, since the state at a charge of 0 misses being stable by 0.47 eV where it comes nearest. In that state, with one unpaired electron and 81% of the atoms' spin on one As and two O, it has 4 O at 1.74 to 1.87 Å, where Ge had 4 O at 1.74 to 1.78 Å. Stiff modes rule the phonons' mean energy, so the Huang–Rhys factor is a lower bound. The hole is taken from its band's edge, though by this method it first traps itself in this crystal, by 0.94 eV, which would lower the zero-phonon line by as much. In our tests in GaN, this method's emission peaks were 0.15 to 0.9 eV too low.", "The levels on the other sites are only for information, and are from r²SCAN's energies in the first supercell, counted from HSE06's valence-band top. On Ge2 it costs 0.11 eV less in mid-gap, and has (+1/0) at 4.59 eV; (0/−1) unsettled at 4.91 eV. On Ge1 it costs 0.27 eV more in mid-gap, and has (+1/−1) at 4.16 eV.", "O₂ is taken as no richer than at 1000 K and 1 bar, and all else is at 0 K. With the Fermi level less than 2.62 eV above the valence-band top, or less than 0.24 eV below the conduction-band bottom, its energy is below zero, so it would form until it had pushed the Fermi level back."]}, "run_times": {"this_property": ["Our DFT code, r²SCAN single point (42 atoms, 20 k-points): 28 s on 4 vCPUs (Intel Xeon 6975P-C).", "Our DFT code, HSE06 single point with band energies (42 atoms, 16 k-points, bands at 3 k-points): 3.6 min on 16 vCPUs (AMD EPYC).", "Our DFT code, r²SCAN single point with band energies (42 atoms, 45 k-points, bands at 4 k-points): 58 s on 4 vCPUs (Intel Xeon 6975P-C).", "Our DFT code, r²SCAN DFPT Γ-point phonons, permittivity and Born charges with their ground state (42 atoms, 20 k-points, further k-points of its own for the field's response): 2.7 min on 16 vCPUs (AMD EPYC).", "pydefect, finite-size charge corrections, 46 runs: 2 to 6 s each on 4 vCPUs, summing to 2.0 min.", "Our DFT code, r²SCAN single point, 4 runs (84 atoms, 1 k-point): from 31 s (charged cell) to 90 s on 4 vCPUs (Intel Xeon), summing to 3.7 min.", "Its runs, timed or not, include those on the perfect crystal, and any on an element, but not those behind its hull of competing phases."]}}